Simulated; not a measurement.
{"film": "W", "face": "W(110)", "precursor": "WOF4", "co_reactants": ["CO"], "about": "A calculated cycle of thermal atomic layer deposition (ALD), in growth on one face of the film itself, so it says nothing of nucleation on another material. Its values are calculated, and use a measurement only where they say so. The precursor and the process may never have been tried, and volatility wasn't calculated. * marks an adsorbed species, (g) a gas and (s) a solid. Formulas show which atoms are joined, and no multiple bonds.", "caveat": "In rev-vdW-DF2's tests of this slab with Cl, CO and an adatom, a finer k-mesh than the energies' moved an energy of adsorption by up to 0.04 eV (2.1%), a wider cell (where the site was the same) by 0.010 eV (0.5%), and more held layers by 0.02 eV (0.8%), where the percentages are of those energies' mean size.", "series": ["Thermal ALD on W(110) with CO, in which the metal's precursor changes", "Thermal ALD on W(110) from WOF4, in which the co-reactant changes", "Thermal ALD from WOF4 and CO, in which the film or its face changes"], "conditions": "WOF4 at 10 Pa for 2 s, then CO at 100 Pa for 10 s, each followed by 5 s in vacuum.", "method": {"slab": "The slab was cut from the crystal at rev-vdW-DF2's lattice (a = 3.172 Å), and is 6.7 Å thick, with its lowest 50% of atoms held.", "dft": "Plane-wave PAW DFT in our DFT code. Each adsorbed fragment and each step was calculated alone on a slab about 11 to 14 Å wide. Learned potentials proposed poses and paths, and rev-vdW-DF2 gave the structures and the adsorbates' harmonic vibrations. r²SCAN+rVV10, optB88-vdW and RPBE are single points on those. optB88-vdW is close kin to rev-vdW-DF2, so their agreement shows little. RPBE has no dispersion, and can leave a molecule unbound on those structures, which acts as a false barrier to its landing, so its kinetics means little for bulky precursors.", "network": "The steps were listed by rule: the loss of each ligand, the scissions of small fragments, chosen transfers of H and of ligands, and the ways to volatile products. A step outside that list may be faster. A metal complex or silane that any of our cycles doses is taken only in the pose in which it lands, even where a step makes it on the face. Some have a form that is lower by 0.2 to about 2 eV, so such a step can be far too slow. No step here joins C* to C2*, which can matter. ", "rates": "Harmonic transition-state theory, on the adsorbates' own modes less a saddle's lowest, with those under 50 cm⁻¹ raised to that, and ideal gases with their full entropy. There's no tunnelling, and equivalent paths count once. Diffusion and a molecule's landing in its adsorbed state are assumed to have no barrier. An atom joins or leaves a solid, with no barrier, as a bare adatom. On a flat face a lone one usually lies well above the solid, so the last ligand may leave more easily at a real step or island. A metal atom can also do so with one of the face's O, as at a kink, and in a further run with one halogen. Either can give etching, which may or may not be real. Where DFT's layers of a compound film's own elements, or of Al or Zn, gather into islands, atoms also pass straight between those and the solids, which can speed etching as well as growth, though a step's values are a lone adatom's. Other atoms first have to leave theirs.", "simulation": "Our own mean-field rate equations, with 15 sites a nm² and nothing fitted to measurements, ran from the clean face for up to 100 cycles. Residues can go on building up for thousands, so even a growth that isn't marked as still changing may later fall, or stop. By-products never return, one with a metal, Si or B but no C or H leaves no faster than its vapour pressure in that functional allows (where it isn't also a reactant, and the calculated solids and 100 Pa of O2 can make it up; RPBE's is often many powers of ten above the others', and can give false etching), and the face keeps its structure. In a cycle, residues stay on top and block the face, and a solid that their chemical potentials favour is only noted. The precursor was also run by itself, on the steps that all its cycles on this face share, and once more with its metal's carbides, nitrides, oxides and phosphides free to grow and one atomic layer of the film within reach. Any carbon of its own can also become graphite, with no barrier, in a third such run, and in no other. In those three its own O, and its N except on a nitride, are crowded as its other fragments are. No other solid has a surface of its own, so the model can miss the growth of an oxide that ends a real window. The cycles ended sooner only where they repeated exactly, or were very slow to integrate. Any others are marked as still changing if their deposit varied by over 5% plus 0.005 atoms a nm² in the last 30, unless they swing. A swing's mean can depend on the time steps. Bare foreign adatoms that are under 1e-20 a site name no solid, unless the face also holds islands of them, or bare carbon chains.", "crowding": "A fragment's binding weakens as in DFT's layers of it, or of one with the same two or more atoms other than H, and steeply beyond the densest, which a small cell can make too sharp for a large ligand. Any other, and NH3, is raised by the layer's spreading pressure times its van der Waals footprint, and if it's volatile by at most its binding. Any attraction in DFT's layers is left out, unless single atoms gather into islands. A gas with a calculated vapour pressure counts as volatile above 1e-4 Pa, a sharp switch that can itself start or stop the growth. Only this cycle's own layers lend their curves, so another cycle on this face may crowd the same fragment differently. A molecule that may lie on top of the layer takes almost no room, so one that evaporates slowly can pile up past a layer. A metal complex's saddle is raised as its reactants are, and any other by the mean of its two sides. There are no hydrogen bonds between unlike species, so NH3 and H2O are hindered too much. In 5678 of our rev-vdW-DF2 calculations of a fragment or a saddle in a layer of another, made after this rule was chosen, the mean rise was 0.52 eV, and 0.80 eV by this rule, whose mean error was 0.50 eV (77% of the rises' mean size). 40% of those layers were of O, CO, Cl or F, and 75% on pure metals. A full layer can jam, since a step's products need their whole size in it, which can give a false lack of growth. Growth can be very sensitive to those sizes: making one residue 7% smaller cut one cycle's a hundredfold, and giving fragments that differ only in H their own sizes, in place of one, moved some onsets by over 200 K, in several functionals alike. The model also assumes that H crowds only H, that bare metal atoms crowd only each other, that a co-reactant's own O, N, halogen, Si, B, Al or Zn species crowd only each other (but for O beside a halide or oxide precursor), and that all the rest crowd each other. In DFT's layers those groups do crowd each other. The assumption stands in for a real layer's defects and for reactions on top of it, so the groups' amounts can add up to more than a real face holds. One further run has a single group."}, "checks_against_measurements": ["This model missed our pass mark against published processes (70% of each outcome right, and temperatures within 50 K, better than guessing their median and 75% in order). So did an earlier version, whose cases guided its changes. It ran at its own doses, on flat faces, and is fitted to no case, but wasn't built blind to any. Growth counted, self-limited or not, at any temperature that the paper tried, unless one foreign solid stayed favoured. The figures are rev-vdW-DF2's. Its new cases are too few for a pass. Of 6 processes that grew the metal, it grew it in 3, but all of those are just old cases with one more dose. In 6 that grew an oxide or a nitride, it grew no metal, but nothing else either. For 7 precursors, its temperatures of decomposition were a mean 219 K from the published ones (42% of the absolute temperature; +162 K with its sign), or 120 K (23%; +40 K) if their carbon can become graphite, against 85 K for guessing their median. Many of the published ones are only upper bounds, and one is disputed. On the old cases, which are no test of the changes, it grew the metal in 19 of the 24 that did (RPBE in 4, and rev-vdW-DF2 in 2 if every adsorbate crowds every other), and wrongly in 3 of the 11 that didn't. It was off by 78 K (16%; +58 K) in 18 lowest reported temperatures of growth, against 47 K for guessing, and by 267 K (50%; +255 K) in 8 of decomposition, or 126 K (24%; +37 K) with graphite, against 86 K. Temperatures outside 50 to 650 °C count as those ends, and without graphite 9 of the 15 precursors didn't decompose below 650 °C. Most of the processes that grew the metal burn the ligands of Ru, Rh or Ir, and none confirms the model's growth from a chloride, or of a silicide or an aluminide.", "The model also missed our pass mark on published processes for Co, Cu, Ni, Pt, W and four nitrides, with no silicide or aluminide among them. They were listed beforehand, but the model was then changed after runs on closely related cycles, and a few weren't calculated. In rev-vdW-DF2 it grew the metal in 13 of 15 that did (7 if every adsorbate crowds every other, and 4 in RPBE), though two of those were only a Cu precursor's own decomposition. The count stayed at 13 until more of nitrogen's steps were added, which made it 14, but that came after these results had been seen, so the gain is no test. It grew the metal in just 2 of 12 more that had been set aside as poorer tests. It grew a conducting nitride in 2 of 10 that did, and only from 450 °C. Of 28 that gave an oxide, another nitride or nothing, it wrongly grew the conductor in 11 (4 with that crowding), and nothing in 14. With O₂ or O₃ as the only co-reactant, all 12 processes of Co, Cu, Ni and W really gave oxides, but it gave the metal in 7. It was off by a mean 122 K (23% of the absolute temperature; +89 K with its sign) in 11 lowest reported temperatures of growth, most of all on the nitrides, against 79 K for guessing their median. In 11 temperatures of decomposition, many only bounds and none on Cu or Ni, it was off by 264 K (51%; +264 K), or 135 K (26%; +84 K) with graphite, against 66 K. Those figures count as 650 °C the 2 that didn't grow below that, and the 7 that didn't decompose (1 with graphite).", "Against the tabulated enthalpies of 26 whole reactions of 12 precursors (halides, carbonyls and RuO₄), for each molecule of precursor, the mean absolute error was 1.57 eV (47% of the mean size) in rev-vdW-DF2, 1.59 (47%) in r²SCAN+rVV10, 1.94 (57%) in optB88-vdW and 1.76 (52%) in RPBE. Every one was too far uphill in every method, so the methods' spread doesn't show this error. VASP repeated three of them in all but RPBE, and was a further 0.05 to 0.36 eV uphill (2% to 13% of the error). In rev-vdW-DF2, 93 differences between them of over 0.3 eV (5.1 on average) were 15% off, and 95% had the right sign. So rev-vdW-DF2 missed our pass mark (0.5 eV and 15%). For 3 that burn two precursors' ligands, the mean absolute error was 5.53 eV (8.9% of the mean size) in rev-vdW-DF2, 4.46 (7.1%) in r²SCAN+rVV10, 5.67 (9.1%) in optB88-vdW and 4.88 (7.8%) in RPBE. So rev-vdW-DF2 missed our pass mark (the same).", "Against 15 barriers of small molecules on Ru, Rh, Ir and NiAl, derived from measurements (three are those of functionals that match molecular beams, one of them RPBE), the mean absolute error was 0.41 eV (46% of the mean size) in rev-vdW-DF2, 0.50 (55%) in r²SCAN+rVV10, 0.35 (39%) in optB88-vdW and 0.16 (18%) in RPBE. On average rev-vdW-DF2 put the 7 from the gas 0.56 eV (77%) too low, the 5 splittings on the surface 0.29 eV (31%) too low and the 3 recombinations 0.28 eV (22%) too high. In rev-vdW-DF2, 29 differences between them of over 0.2 eV (0.87 on average) were 58% off, and 86% had the right sign. So rev-vdW-DF2 missed our pass mark (0.2 eV and 25%, with differences under 50% off and 85% right in sign). RPBE met it. Trends between faces are barely tested. No measured case had a halogen, a precursor or a large ligand, or was on Mo or a silicide.", "Against 9 binding energies of H, O and small molecules on Ru, Rh and Ir, derived from measurements, the mean absolute error was 0.33 eV (29% of the mean size) in rev-vdW-DF2, 0.49 (43%) in r²SCAN+rVV10, 0.33 (29%) in optB88-vdW and 0.29 (25%) in RPBE. In rev-vdW-DF2, all of them were too strong. RPBE's error is mostly that of NH₃ and two alkanes, which it binds too weakly or not at all. In rev-vdW-DF2, 7 differences between them of over 0.2 eV (0.61 on average) were 25% off, and 100% had the right sign. So rev-vdW-DF2 missed our pass mark (0.2 eV and 25%, with differences under 50% off and 85% right in sign). Trends between faces are barely tested. No measured case had a halogen, a precursor or a large ligand, or was on Mo or a compound."], "this_network": {"fragments": 37, "steps": {"with a saddle": 38, "with no saddle on their lowest proposed path": 1, "with an estimated top": 2, "dropped, since a fragment of theirs falls apart by itself": 1}, "layers": 5}, "how_steps_are_given": "Each functional's list is the reaction energy and the barrier (electronic, in eV), and log10 of the rate constant per second at 200, 300 and 400 °C. All are for the bare face, and count from reactants that lie apart, so crowding changes them. A rate is the constant times each reactant's coverage, and a landing's is for one site at its dose's pressure. The bonds and the prefactor are rev-vdW-DF2's, and the prefactor goes with the electronic barrier at 300 °C. The lists of fastest steps rank only scissions, chosen transfers and desorption, and not additions or most other reverse steps, which may be faster.", "cycle": {"simulation": "rev-vdW-DF2's at 550 °C", "outcome": "self-limited growth, with solid WC favoured", "its last cycle's balance for each W atom, to two figures, without traces but with side reactions, which an endless supply of gas can make huge": "180 WOF4(g) + 7.5 CO(g) → W(s) + 82 WF6(g) + 8.1 WF5(g) + 0.093 WF4(g) + 0.69 WOF3(g) + 84 WO2F2(g) + 7.5 CO2(g)", "doubt": "For its gases to leave at 550 °C, the model's crowding has to weaken their binding: WOF3's by at least 1.3 eV. On a real face they may stay, or react in another way.", "route": "One closed route along that cycle's net flows, for one unit of W. Others run beside it, so its net reaction needn't be the balance.", "net": {"reaction": "3 WOF4(g) + 3 CO(g) → W(s) + 2 WF6(g) + 3 CO2(g)", "electronic energy, and free energy at 200, 300 and 400 °C with each gas at 1 bar, in eV": {"rev-vdW-DF2": [-1.59, -0.19, 0.05, 0.3], "r²SCAN+rVV10": [-1.84, -0.45, -0.21, 0.04], "optB88-vdW": [-1.22, 0.17, 0.42, 0.66], "RPBE": [-0.83, 0.56, 0.81, 1.05]}, "agreement": "The functionals disagree on the sign at 300 °C, where they differ by up to 1.02 eV, or 274% of its mean size.", "by_other_methods": {"about": "Enthalpy at 298 K, partly from measurement. The gases and the solid's free atoms are in each method, in Gaussians, with rev-vdW-DF2's vibrations. The atoms condense by their elements' measured enthalpies of sublimation (CRC Handbook, 2000), and a compound forms from its elements in rev-vdW-DF2. It has no spin–orbit coupling, whose lowering of a heavy atom would put deposition further downhill. No rate or simulation uses it. Against the tabulated enthalpies of 12 reductions of gaseous halides and oxides by H₂, the mean absolute error was 0.46 eV (20% of the mean size) in ωB97M-V, 0.55 (23%) in ωB97M(2) and 0.35 (15%) in CCSD(T). So ωB97M-V missed our pass mark (0.5 eV and 15%). On the 26 reactions by which the slabs' methods were checked, the mean absolute error was 0.72 eV (21% of the mean size) in ωB97M-V, 0.85 (25%) in ωB97M(2) and 0.32 (9.4%) in CCSD(T). On the 3 that burn ligands, the mean absolute error was 1.68 eV (2.7% of the mean size) in ωB97M-V, 1.68 (2.7%) in ωB97M(2) and 0.32 (2.1%) in CCSD(T) (on the 1 that gave a value). No scored case had Rh or Ir.", "enthalpy_at_25_°C_eV": {"CCSD(T)": -0.2, "ωB97M-V": -1.17, "ωB97M(2)": -0.15}}}, "doses": [{"dose": "WOF4", "sum": "3 WOF4(g) → W(s) + 2 WF6(g) + 3 O*", "steps": [{"step": "WOF4(g) → WOF4*", "times": "3", "rev-vdW-DF2": [-2.87, 0.0, 3.7, 3.6, 3.6], "r²SCAN+rVV10": [-3.4, 0.0, 3.7, 3.6, 3.6], "optB88-vdW": [-2.9, 0.0, 3.7, 3.6, 3.6], "RPBE": [-1.44, 0.0, 3.7, 3.6, 3.6]}, {"step": "WOF4* → WF4* + O*", "times": "2", "rev-vdW-DF2": [-0.96, 0.14, 11.0, 11.2, 11.4], "r²SCAN+rVV10": [-1.1, 0.08, 11.6, 11.7, 11.8], "optB88-vdW": [-0.94, 0.15, 10.8, 11.1, 11.3], "RPBE": [-0.91, 0.2, 10.4, 10.7, 11.0], "bonds_at_the_saddle": "W–O 2.47 Å", "log10_prefactor": 12.5}, {"step": "WOF4* → WOF3* + F*", "rev-vdW-DF2": [-0.76, 0.15, 11.4, 11.7, 11.9], "r²SCAN+rVV10": [-0.8, 0.19, 11.0, 11.4, 11.6], "optB88-vdW": [-0.76, 0.14, 11.5, 11.7, 11.9], "RPBE": [-0.79, 0.07, 12.3, 12.4, 12.5], "bonds_at_the_saddle": "W–F 2.90 Å", "log10_prefactor": 13.0}, {"step": "WOF3* → WF3* + O*", "rev-vdW-DF2": [-0.46, 0.67, 5.6, 6.8, 7.7], "r²SCAN+rVV10": [-0.56, 0.66, 5.6, 6.8, 7.7], "optB88-vdW": [-0.42, 0.68, 5.4, 6.7, 7.5], "RPBE": [-0.39, 0.72, 5.0, 6.3, 7.2], "bonds_at_the_saddle": "W–O 2.79 Å", "log10_prefactor": 12.6}, {"step": "WF3* → WF2* + F*", "rev-vdW-DF2": [-0.03, 0.67, 6.2, 7.4, 8.3], "r²SCAN+rVV10": [-0.02, 0.72, 5.6, 6.9, 7.9], "optB88-vdW": [-0.03, 0.66, 6.3, 7.5, 8.4], "RPBE": [0.12, 0.59, 7.0, 8.1, 8.8], "bonds_at_the_saddle": "W–F 2.92 Å", "log10_prefactor": 13.3}, {"step": "WF2* → WF* + F*", "rev-vdW-DF2": [0.23, 0.71, 5.9, 7.2, 8.1], "r²SCAN+rVV10": [0.23, 0.79, 5.0, 6.5, 7.5], "optB88-vdW": [0.23, 0.71, 5.9, 7.2, 8.2], "RPBE": [0.08, 0.51, 8.1, 9.0, 9.7], "bonds_at_the_saddle": "W–F 2.59 Å", "log10_prefactor": 13.5}, {"step": "WF* → W* + F*", "rev-vdW-DF2": [0.62, 0.96, 2.4, 4.1, 5.4], "r²SCAN+rVV10": [0.65, 1.06, 1.3, 3.2, 4.6], "optB88-vdW": [0.61, 0.93, 2.6, 4.4, 5.6], "RPBE": [0.86, 1.13, 0.5, 2.6, 4.1], "bonds_at_the_saddle": "W–F 3.23 Å", "log10_prefactor": 12.5}, {"step": "WF4* + F* → WF5*", "times": "2", "rev-vdW-DF2": [0.54, 0.82, 2.9, 4.5, 5.5], "r²SCAN+rVV10": [0.55, 0.82, 2.9, 4.5, 5.5], "optB88-vdW": [0.55, 0.83, 2.9, 4.4, 5.5], "RPBE": [0.55, 0.9, 2.1, 3.8, 5.0], "bonds_at_the_saddle": "W–F 2.09 Å", "log10_prefactor": 11.7}, {"step": "WF5* + F* → WF6*", "times": "2", "rev-vdW-DF2": [1.99, 1.99, -7.1, -3.3, -0.6], "r²SCAN+rVV10": [2.14, 2.14, -8.7, -4.6, -1.7], "optB88-vdW": [1.86, 1.86, -5.7, -2.1, 0.4], "RPBE": [1.49, 1.49, -2.4, 0.1, 1.9], "bonds_at_the_saddle": "W–F 2.18 Å", "log10_prefactor": 14.2}, {"step": "WF6* → WF6(g)", "times": "2", "rev-vdW-DF2": [1.14, 1.14, 3.7, 5.6, 7.0], "r²SCAN+rVV10": [1.62, 1.62, -1.5, 1.4, 3.4], "optB88-vdW": [1.32, 1.32, 1.8, 4.1, 5.7], "RPBE": [0.17, 0.17, 13.0, 13.1, 13.1], "log10_prefactor": 15.7}, {"step": "W* → W(s)", "reaction_energy_eV": {"rev-vdW-DF2": -1.3, "r²SCAN+rVV10": -1.36, "optB88-vdW": -1.22, "RPBE": -1.2}}]}, {"dose": "CO", "sum": "3 CO(g) + 3 O* → 3 CO2(g)", "steps": [{"step": "CO(g) → CO*", "times": "3", "rev-vdW-DF2": [-2.05, 0.0, 5.2, 5.1, 5.1], "r²SCAN+rVV10": [-2.33, 0.0, 5.2, 5.1, 5.1], "optB88-vdW": [-1.95, 0.0, 5.2, 5.1, 5.1], "RPBE": [-1.52, 0.0, 5.2, 5.1, 5.1]}, {"step": "CO* + O* → CO2*", "times": "3", "rev-vdW-DF2": [1.52, 1.69, -5.3, -2.2, 0.0], "r²SCAN+rVV10": [1.7, 1.89, -7.4, -3.9, -1.4], "optB88-vdW": [1.53, 1.68, -5.2, -2.1, 0.1], "RPBE": [1.56, 1.71, -5.5, -2.4, -0.1], "bonds_at_the_saddle": "C–O 1.69 Å", "log10_prefactor": 12.7}, {"step": "CO2* → CO2(g)", "times": "3", "rev-vdW-DF2": [1.63, 1.63, -0.7, 2.3, 4.4], "r²SCAN+rVV10": [1.89, 1.89, -3.5, 0.0, 2.4], "optB88-vdW": [1.58, 1.58, -0.2, 2.7, 4.7], "RPBE": [0.7, 0.7, 9.2, 10.4, 11.3], "log10_prefactor": 16.6}]}]}, "competing_reactions": {"fastest_steps_of_each_reactant_and_ligand": {"WOF4*": [{"step": "WOF4* → WOF3* + F*", "values": "as above"}, {"step": "WOF4* → WF4* + O*", "values": "as above"}, {"step": "WOF4* → WOF4(g)", "rev-vdW-DF2": [2.87, 2.87, -12.5, -7.3, -3.7], "r²SCAN+rVV10": [3.4, 3.4, -18.1, -12.0, -7.7], "optB88-vdW": [2.9, 2.9, -12.8, -7.6, -3.9], "RPBE": [1.44, 1.44, 2.7, 5.2, 7.0], "log10_prefactor": 17.9}], "CO*": [{"step": "CO* → C* + O*", "rev-vdW-DF2": [-1.85, 0.64, 6.1, 7.2, 8.0], "r²SCAN+rVV10": [-2.06, 0.7, 5.4, 6.7, 7.5], "optB88-vdW": [-1.81, 0.63, 6.1, 7.3, 8.1], "RPBE": [-1.53, 0.83, 4.1, 5.6, 6.6], "bonds_at_the_saddle": "C–O 1.88 Å", "log10_prefactor": 12.8}, {"step": "CO* → CO(g)", "rev-vdW-DF2": [2.05, 2.05, -5.1, -1.4, 1.2], "r²SCAN+rVV10": [2.33, 2.33, -8.1, -3.9, -1.0], "optB88-vdW": [1.95, 1.95, -4.0, -0.5, 1.9], "RPBE": [1.52, 1.52, 0.5, 3.2, 5.1], "log10_prefactor": 16.6}]}, "the_precursor_alone": {"about": "One dose and purge of the precursor on the clean face at 400 °C, in rev-vdW-DF2's simulation.", "gases_given_off_less_taken_up_per_nm2": {"WOF4(g)": -49, "WF6(g)": 26, "WO2F2(g)": 18, "WF5(g)": 0.071}, "left_on_each_nm2": {"O*": 13, "F*": 0.09}, "doubt": "For its gases to leave at 400 °C, the model's crowding has to weaken their binding: WO2F2's by at least 1.2 eV. On a real face they may stay, or react in another way.", "one_of_its_routes": "WOF4(g) → 1/2 WF6(g) + 1/2 WO2F2(g)", "steps": [{"step": "WOF4(g) → WOF4*", "values": "as above"}, {"step": "WOF4* → WF4* + O*", "times": "1/2", "values": "as above"}, {"step": "WOF4* → WOF3* + F*", "times": "1/2", "values": "as above"}, {"step": "WOF3* → WOF2* + F*", "times": "1/2", "rev-vdW-DF2": [0.15, 0.78, 4.7, 6.2, 7.2], "r²SCAN+rVV10": [0.18, 0.82, 4.3, 5.8, 6.9], "optB88-vdW": [0.15, 0.77, 4.8, 6.2, 7.2], "RPBE": [0.14, 0.76, 5.0, 6.4, 7.4], "bonds_at_the_saddle": "W–F 2.53 Å", "log10_prefactor": 13.0}, {"step": "WF4* + F* → WF5*", "times": "1/2", "values": "as above"}, {"step": "WF5* + F* → WF6*", "times": "1/2", "values": "as above"}, {"step": "WF6* → WF6(g)", "times": "1/2", "values": "as above"}, {"step": "WOF2* + O* → WO2F2*", "times": "1/2", "rev-vdW-DF2": [0.53, 0.8, 4.1, 5.6, 6.6], "r²SCAN+rVV10": [0.55, 0.81, 4.0, 5.5, 6.5], "optB88-vdW": [0.56, 0.8, 4.1, 5.6, 6.6], "RPBE": [0.66, 0.78, 4.3, 5.8, 6.8], "bonds_at_the_saddle": "W–O 2.71 Å", "log10_prefactor": 12.6}, {"step": "WO2F2* → WO2F2(g)", "times": "1/2", "rev-vdW-DF2": [3.74, 3.74, -21.5, -14.7, -9.9], "r²SCAN+rVV10": [4.34, 4.34, -27.9, -20.0, -14.4], "optB88-vdW": [3.7, 3.7, -21.0, -14.3, -9.6], "RPBE": [2.24, 2.24, -5.5, -1.5, 1.3], "log10_prefactor": 18.2}]}, "by_thermodynamics": {"about": "Each reactant's most favourable overall reaction by itself or with the film, whatever its rate, among the calculated solids and this network's gases, by rev-vdW-DF2's free energy at 300 °C.", "WOF4": "none", "CO": {"reaction": "1.362 W(s) + CO(g) → 0.02128 W17O47(s) + WC(s)", "electronic energy, and free energy at 200, 300 and 400 °C with each gas at 1 bar, in eV": {"rev-vdW-DF2": [-2.87, -1.94, -1.75, -1.57], "r²SCAN+rVV10": [-2.99, -2.07, -1.88, -1.69], "optB88-vdW": [-2.89, -1.96, -1.78, -1.59], "RPBE": [-2.03, -1.1, -0.91, -0.72]}, "agreement": "The functionals agree on the sign at 300 °C, where they differ by up to 0.97 eV, or 61% of its mean size."}}, "decomposition_in_the_gas": {"method": "Single points in Gaussian bases in our DFT code, on PBE0-D3(BJ) structures, for the single steps that a search with the learned potential OrbMol-v2 found likeliest. Saddles have transition-state theory's rates, and bonds that break without one a ceiling, from rejoining at every collision. The rates are for 10 Pa of the vapour in 100 Pa of N2, and are forward ones alone, so less is lost where the products rejoin. Surfaces, chains and routes of several steps aren't counted, and can be far faster. Against 5 measured rates of silanes' and aluminium alkyls' eliminations at high pressure, the rates were off by a mean factor of 18.1 in ωB97M-V, 19.8 in PBE0-D3(BJ) and 86.0 in r²SCAN-D4. As free-energy barriers, in ωB97M-V, 8 differences between them of over 0.2 eV (0.68 on average) were 29% off, and 100% had the right sign. So ωB97M-V missed our pass mark (tenfold, with differences under 50% off and 85% right in sign). No transition metal's rate was checked, nor the slowing at low pressure. These rates aren't in the simulation.", "WOF4": {"fastest_at_400_°C": "WOF4 → WOF3 + F", "log10 of a ceiling on the calculated channels' forward rate per second at 200, 300 and 400 °C": {"ωB97M-V": [-39.7, -29.6, -22.5], "PBE0-D3(BJ)": [-39.5, -29.4, -22.4], "r²SCAN-D4": [-42.5, -31.9, -24.5], "ωB97M(2)": [-40.7, -30.4, -23.2], "CCSD(T)": [-40.8, -30.5, -23.3]}}, "CO": {"fastest_at_400_°C": "CO → C + O", "log10 of a ceiling on the calculated channels' forward rate per second at 200, 300 and 400 °C": {"ωB97M-V": [-111.6, -90.9, -76.4], "PBE0-D3(BJ)": [-109.4, -89.1, -74.9], "r²SCAN-D4": [-109.3, -89.1, -74.8], "ωB97M(2)": [-111.2, -90.6, -76.1], "CCSD(T)": [-109.4, -89.2, -74.9]}}}}, "simulated_growth": {"about": "Simulated every 25 °C. Growth is the metal's atoms a nm² in the last cycle, and counts from 0.15. It's unlimited, as in chemical vapour deposition, if it's over 30 or if a dose of the precursor by itself still deposits over a quarter as much after 200 to 1,900 s of it, on the shared steps, which lack any traps or routes that this cycle's add. That deposit may then still be changing, by tenfold or more. What one reactant deposits otherwise is named at about that share, and etching is a net loss of the metal. Such rates assume an endless supply of gas. Self-limited growth needn't be saturated, since the cycle may clear the residues that stop a reactant by itself. A window is where growth is self-limited, the metal's share of the deposit is within 9 at.% of the film's, the precursor doesn't go on depositing with its residues, and no foreign solid is named. One is named only if it's favoured at the end of every dose (in unlimited growth, of the precursor's), among the elements and the incomplete set of compounds, nearly all binary, that were calculated. The face also has to hold over one atom a nm² of each of its foreign elements, even if only in whole ligands, so a solid may be favoured within a window too. Of several, the one that gains most for each of its atoms is named, though another may be more stable. All four functionals put every checked deposition from a halide, a carbonyl or RuO4 too far uphill, by about half of its enthalpy's mean size, so a lack of growth, or etching, may be false even where they agree.", "doubt": "WO2F2 leaves as fast as its vapour pressure in the model allows at 200 to 250 °C in r²SCAN+rVV10; 175 to 200 °C in optB88-vdW. That rate is an upper bound, and the pressure can be several powers of ten off, so any etching, onset or end of growth there is unsure. Near or below the simulated amounts of O*, DFT's layers rebuild the face or react, so their saturation is unsure, and a real face may go on reacting.", "rev-vdW-DF2": {"outcomes": {"50 to 525 °C": "no growth of W, with solid C favoured", "550 to 600 °C": "self-limited growth, with solid WC favoured", "625 to 650 °C": "self-limited growth"}, "°C": [100, 150, 200, 250, 300, 350, 400], "W in a cycle": [0, 0, 0, 0, 0, 0, 0], "W from the precursor alone": [0, 0.013, 0.026, 0, 0, 0, 0], "at_400_°C_where_the_cycles_give_no_growth": {"left_on_each_nm2": {"C2*": 7.0, "F*": 0.13}}}, "r²SCAN+rVV10": {"outcomes": {"50 to 75 °C": "no growth of W, with solid C favoured", "100 °C": "no growth of W", "125 to 600 °C": "no growth of W, with solid C favoured", "625 to 650 °C": "self-limited growth, with solid WC favoured"}, "°C": [100, 150, 200, 250, 300, 350, 400], "W in a cycle": [0, 0, 0, 0, 0, 0, 0], "W from the precursor alone": [0, 0, 0.024, 0.0093, 0, 0, 0], "still_changing_in_the_last_cycle": "175 °C", "at_400_°C_where_the_cycles_give_no_growth": {"left_on_each_nm2": {"C2*": 6.7, "O*": 0.72}}}, "optB88-vdW": {"outcomes": {"50 to 475 °C": "no growth of W, with solid C favoured", "500 °C": "self-limited growth, with solid C favoured", "525 to 550 °C": "self-limited growth, with solid WC favoured", "575 to 650 °C": "self-limited growth"}, "°C": [100, 150, 200, 250, 300, 350, 400], "W in a cycle": [0, 0, 0, 0, 0, 0, 0], "W from the precursor alone": [0, 0.0091, 0.025, 0, 0, 0, 0], "at_400_°C_where_the_cycles_give_no_growth": {"left_on_each_nm2": {"C2*": 6.8, "O*": 0.32}}}, "RPBE": {"outcomes": {"50 to 550 °C": "no growth of W, with solid C favoured", "575 to 600 °C": "etching, with solid WC favoured", "625 to 650 °C": "etching"}, "°C": [100, 150, 200, 250, 300, 350, 400], "W in a cycle": [0, 0, 0, 0, 0, 0, 0], "W from the precursor alone": [0, 0.025, 0.019, 0, 0, -0.017, -0.23], "still_changing_in_the_last_cycle": "475 °C", "at_400_°C_where_the_cycles_give_no_growth": {"left_on_each_nm2": {"C2*": 4.9, "O*": 3.7, "F*": 0.095}}}, "rev-vdW-DF2, if every adsorbate crowds every other": {"50 to 525 °C": "no growth of W, with solid C favoured", "550 to 600 °C": "self-limited growth, with solid WC favoured", "625 to 650 °C": "self-limited growth"}, "rev-vdW-DF2, if a metal atom can join or leave the film with one halogen, as at a kink": {"50 to 75 °C": "no growth of W", "100 °C": "no growth of W, with solid C favoured", "125 to 150 °C": "no growth of W", "175 to 525 °C": "no growth of W, with solid C favoured", "550 to 575 °C": "self-limited growth, with solid WC favoured", "600 to 650 °C": "self-limited growth"}}, "one_simulated_cycle": {"about": "Cycle 61 of rev-vdW-DF2's simulation at 550 °C, on each nm². Only the largest amounts are given.", "doses": [{"dose": "WOF4", "gases_given_off_less_taken_up": {"WOF4(g)": -35, "WO2F2(g)": 17, "WF6(g)": 16, "WF5(g)": 1.6, "CO(g)": 0.94, "WOF3(g)": 0.14, "WF4(g)": 0.018}, "left_after_its_purge": {"C2*": 5.7, "O*": 1.3, "C*": 0.28, "F*": 0.17}}, {"dose": "CO", "gases_given_off_less_taken_up": {"CO(g)": -2.4, "CO2(g)": 1.5}, "left_after_its_purge": {"C2*": 6.1, "O*": 0.76, "C*": 0.28, "F*": 0.16}}]}, "simulated_window_up_to_400_°C": {"rev-vdW-DF2": "none", "r²SCAN+rVV10": "none", "optB88-vdW": "none", "RPBE": "none", "agreement": "No functional has one.", "rev-vdW-DF2, if every adsorbate crowds every other": "none", "rev-vdW-DF2, if a metal atom can join or leave the film with one halogen, as at a kink": "none"}}